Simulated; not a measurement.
{"material": "amorphous Sc₀.₆Zr₀.₄O₁.₇ on GaN", "family": "amorphous insulators on GaN and silicon carbide", "design": {"channel": "GaN", "host": "Sc", "guest": "Zr", "share": 0.4, "nitrogen": 0}, "what": "one periodic stack of amorphous Sc₀.₆Zr₀.₄O₁.₇ and GaN(0001), with two interfaces", "formula": "Ga120Sc24Zr16H18N120O77", "method": "Quenched from the melt with the learned potential PET-MAD, and partly relaxed in r²SCAN with the channel's inner planes held. The barriers use this stack's line-up, HSE06 edges for the channel, and dielectric-dependent PBE0 edges for the vibrating glass. The channel is two mirrored halves, whose backs are capped with hydrogen and face each other across a gap.", "check_against_measurements": {"summary": "Barriers for holes were compared with 18 photoemission values from three groups, mostly of simple oxides on GaN. A change of insulator within one group's values was 0.63 eV off, against 1.03 eV for predicting no change, but among the metal oxides alone it was hardly better than predicting no change. Barriers for electrons failed the same check (1.6 eV off, no better than no change), and oxynitrides, the interface's own dipole and the other properties are unchecked.", "properties": {"barrier for holes": {"bar": "missed, with an error in a change of 0.63 eV, where 0.5 was allowed and predicting no change gives 1.03", "least_change_taken_as_resolved": "0.65 eV"}}, "failed": {"barrier for electrons": "an error in a change of 1.63 eV, against a bar of 0.50 and 1.60 for predicting no change"}}, "known_limit": "Against 12 measured cases on GaN and SiC, ten of this method's conduction edges were within about 0.8 eV, as often high as low. MgO's was about 3 eV too low, and that of an oxide of Al and Ti 1.5 eV too high. So a change in the barrier for electrons between insulators was no better than predicting none.", "caveats": ["By our own rule, a cell is partly crystallised if its cations' strongest Bragg peak is over half a perfect crystal's. Glassy ones have 0.15 to 0.4 of it, and some lie between.", "The hybrid's gaps of these glasses can miss those of real films by about 2 eV either way. Silica's is 9.9 eV against a measured 8.9 (Afanas'ev and Stesmans, 2000), and MgO's barriers on GaN are 2.3 eV for holes and 0.1 for electrons, against a measured 1.2 and 2.8 (Supardan and colleagues, 2019)."], "quench_ps": 13.8, "partly_crystallised": false, "strongest_bragg_peak_of_the_cations": 0.341, "barriers_ev": {"electrons": 1.161, "holes": 1.32}, "r2scan_gap_at_one_k_point_ev": 2.035, "largest_force_left_ev_angstrom": 0.112, "structure_from_learned_potential": {"lattice_angstrom": [[9.567, 5.524, 0.0], [-9.567, 5.524, 0.0], [0.0, 0.0, 44.356]], "sites_fractional": [["Ga", 0.0035, 0.5014, 0.6314], ["Ga", 0.1706, 0.8314, 0.6311], ["Ga", 0.0068, 0.9997, 0.6324], ["Ga", 0.1734, 0.3359, 0.6343], ["Ga", 0.34, 0.6689, 0.6311], ["Ga", 0.3403, 0.1689, 0.6318], ["Ga", 0.5094, 0.5038, 0.6342], ["Ga", 0.6718, 0.8398, 0.6315], ["Ga", 0.5057, 0.0045, 0.6325], ["Ga", 0.6737, 0.3346, 0.6348], ["Ga", 0.8354, 0.6708, 0.6351], ["Ga", 0.8427, 0.1722, 0.636], ["N", 0.1715, 0.667, 0.617], ["N", 0.3372, 0.0009, 0.6179], ["N", 0.1722, 0.1683, 0.6183], ["N", 0.3403, 0.5005, 0.619], ["N", 0.5044, 0.8382, 0.6173], ["N", 0.5077, 0.3353, 0.6188], ["N", 0.6705, 0.6708, 0.6184], ["N", 0.8424, 0.0065, 0.6189], ["N", 0.6759, 0.1704, 0.6193], ["N", 0.8353, 0.5038, 0.6192], ["N", 0.0025, 0.8319, 0.6184], ["N", 0.0071, 0.3351, 0.6185], ["Ga", 0.1671, 0.6665, 0.5735], ["Ga", 0.334, 0.0002, 0.5739], ["Ga", 0.1672, 0.1671, 0.5743], ["Ga", 0.3342, 0.4994, 0.5746], ["Ga", 0.5006, 0.8342, 0.5737], ["Ga", 0.5016, 0.3339, 0.5746], ["Ga", 0.6671, 0.6668, 0.5745], ["Ga", 0.8348, 0.0018, 0.5746], ["Ga", 0.6687, 0.1678, 0.5749], ["Ga", 0.8329, 0.5006, 0.5748], ["Ga", 0.9995, 0.8326, 0.5742], ["Ga", 0.0008, 0.3328, 0.5746], ["N", 0.0, 0.5, 0.5596], ["N", 0.1667, 0.8333, 0.5596], ["N", 0.0, 0.0, 0.5596], ["N", 0.1667, 0.3333, 0.5596], ["N", 0.3333, 0.6667, 0.5596], ["N", 0.3333, 0.1667, 0.5596], ["N", 0.5, 0.5, 0.5596], ["N", 0.6667, 0.8333, 0.5596], ["N", 0.5, 0.0, 0.5596], ["N", 0.6667, 0.3333, 0.5596], ["N", 0.8333, 0.6667, 0.5596], ["N", 0.8333, 0.1667, 0.5596], ["Ga", 0.0, 0.5, 0.5154], ["Ga", 0.1667, 0.8333, 0.5154], ["Ga", 0.0, 0.0, 0.5154], ["Ga", 0.1667, 0.3333, 0.5154], ["Ga", 0.3333, 0.6667, 0.5154], ["Ga", 0.3333, 0.1667, 0.5154], ["Ga", 0.5, 0.5, 0.5154], ["Ga", 0.6667, 0.8333, 0.5154], ["Ga", 0.5, 0.0, 0.5154], ["Ga", 0.6667, 0.3333, 0.5154], ["Ga", 0.8333, 0.6667, 0.5154], ["Ga", 0.8333, 0.1667, 0.5154], ["N", 0.1667, 0.6667, 0.501], ["N", 0.3333, 1.0, 0.501], ["N", 0.1667, 0.1667, 0.501], ["N", 0.3333, 0.5, 0.501], ["N", 0.5, 0.8333, 0.501], ["N", 0.5, 0.3333, 0.501], ["N", 0.6667, 0.6667, 0.501], ["N", 0.8333, 1.0, 0.501], ["N", 0.6667, 0.1667, 0.501], ["N", 0.8333, 0.5, 0.501], ["N", 0.0, 0.8333, 0.501], ["N", 1.0, 0.3333, 0.501], ["Ga", 0.1667, 0.6667, 0.4569], ["Ga", 0.3333, 1.0, 0.4569], ["Ga", 0.1667, 0.1667, 0.4569], ["Ga", 0.3333, 0.5, 0.4569], ["Ga", 0.5, 0.8333, 0.4569], ["Ga", 0.5, 0.3333, 0.4569], ["Ga", 0.6667, 0.6667, 0.4569], ["Ga", 0.8333, 1.0, 0.4569], ["Ga", 0.6667, 0.1667, 0.4569], ["Ga", 0.8333, 0.5, 0.4569], ["Ga", 0.0, 0.8333, 0.4569], ["Ga", 1.0, 0.3333, 0.4569], ["N", 0.0, 0.5, 0.4425], ["N", 0.1667, 0.8333, 0.4425], ["N", 0.0, 0.0, 0.4425], ["N", 0.1667, 0.3333, 0.4425], ["N", 0.3333, 0.6667, 0.4425], ["N", 0.3333, 0.1667, 0.4425], ["N", 0.5, 0.5, 0.4425], ["N", 0.6667, 0.8333, 0.4425], ["N", 0.5, 0.0, 0.4425], ["N", 0.6667, 0.3333, 0.4425], ["N", 0.8333, 0.6667, 0.4425], ["N", 0.8333, 0.1667, 0.4425], ["Ga", 0.0, 0.5, 0.3983], ["Ga", 0.1667, 0.8333, 0.3983], ["Ga", 0.0, 0.0, 0.3983], ["Ga", 0.1667, 0.3333, 0.3983], ["Ga", 0.3333, 0.6667, 0.3983], ["Ga", 0.3333, 0.1667, 0.3983], ["Ga", 0.5, 0.5, 0.3983], ["Ga", 0.6667, 0.8333, 0.3983], ["Ga", 0.5, 0.0, 0.3983], ["Ga", 0.6667, 0.3333, 0.3983], ["Ga", 0.8333, 0.6667, 0.3983], ["Ga", 0.8333, 0.1667, 0.3983], ["N", 0.1667, 0.6667, 0.3839], ["N", 0.3333, 1.0, 0.3839], ["N", 0.1667, 0.1667, 0.3839], ["N", 0.3333, 0.5, 0.3839], ["N", 0.5, 0.8333, 0.3839], ["N", 0.5, 0.3333, 0.3839], ["N", 0.6667, 0.6667, 0.3839], ["N", 0.8333, 1.0, 0.3839], ["N", 0.6667, 0.1667, 0.3839], ["N", 0.8333, 0.5, 0.3839], ["N", 0.0, 0.8333, 0.3839], ["N", 1.0, 0.3333, 0.3839], ["H", 0.3333, 1.0, 0.3609], ["H", 0.1667, 0.1667, 0.3609], ["H", 0.3333, 0.5, 0.3609], ["H", 0.5, 0.8333, 0.3609], ["H", 0.6667, 0.6667, 0.3609], ["H", 0.6667, 0.1667, 0.3609], ["H", 0.8333, 0.5, 0.3609], ["H", 0.0, 0.8333, 0.3609], ["H", 1.0, 0.3333, 0.3609], ["Ga", 0.9988, 0.501, 0.0], ["Ga", 0.1666, 0.8347, 0.0008], ["Ga", 0.0004, 0.0016, 0.0005], ["Ga", 0.1672, 0.3351, 0.0007], ["Ga", 0.332, 0.6671, 0.9997], ["Ga", 0.3347, 0.1681, 0.9998], ["Ga", 0.4986, 0.5007, 1.0], ["Ga", 0.6662, 0.8346, 0.001], ["Ga", 0.4981, 0.0012, 0.0008], ["Ga", 0.6654, 0.3343, 0.0001], ["Ga", 0.8323, 0.6669, 0.0013], ["Ga", 0.8334, 0.169, 0.0016], ["N", 0.1663, 0.6671, 0.0144], ["N", 0.3323, 0.0008, 0.0149], ["N", 0.1675, 0.1692, 0.0145], ["N", 0.3329, 0.5014, 0.0144], ["N", 0.4982, 0.8328, 0.0142], ["N", 0.4987, 0.3358, 0.0144], ["N", 0.6653, 0.6673, 0.0144], ["N", 0.833, 0.0007, 0.0147], ["N", 0.6655, 0.1674, 0.015], ["N", 0.8343, 0.5021, 0.015], ["N", 0.9991, 0.8336, 0.0147], ["N", 0.001, 0.3355, 0.0145], ["Ga", 0.1667, 0.6666, 0.0584], ["Ga", 0.3333, 0.0003, 0.0587], ["Ga", 0.1672, 0.1671, 0.0585], ["Ga", 0.3335, 0.5003, 0.0585], ["Ga", 0.4995, 0.8331, 0.0585], ["Ga", 0.4998, 0.3336, 0.0584], ["Ga", 0.6664, 0.6665, 0.0586], ["Ga", 0.8336, 0.0, 0.0587], ["Ga", 0.6664, 0.167, 0.0587], ["Ga", 0.8337, 0.5002, 0.0587], ["Ga", 0.0001, 0.8334, 0.0587], ["Ga", 0.0005, 0.334, 0.0587], ["N", 0.0, 0.5, 0.073], ["N", 0.1667, 0.8333, 0.073], ["N", 0.0, 0.0, 0.073], ["N", 0.1667, 0.3333, 0.073], ["N", 0.3333, 0.6667, 0.073], ["N", 0.3333, 0.1667, 0.073], ["N", 0.5, 0.5, 0.073], ["N", 0.6667, 0.8333, 0.073], ["N", 0.5, 0.0, 0.073], ["N", 0.6667, 0.3333, 0.073], ["N", 0.8333, 0.6667, 0.073], ["N", 0.8333, 0.1667, 0.073], ["Ga", 0.0, 0.5, 0.1171], ["Ga", 0.1667, 0.8333, 0.1171], ["Ga", 0.0, 0.0, 0.1171], ["Ga", 0.1667, 0.3333, 0.1171], ["Ga", 0.3333, 0.6667, 0.1171], ["Ga", 0.3333, 0.1667, 0.1171], ["Ga", 0.5, 0.5, 0.1171], ["Ga", 0.6667, 0.8333, 0.1171], ["Ga", 0.5, 0.0, 0.1171], ["Ga", 0.6667, 0.3333, 0.1171], ["Ga", 0.8333, 0.6667, 0.1171], ["Ga", 0.8333, 0.1667, 0.1171], ["N", 0.1667, 0.6667, 0.1315], ["N", 0.3333, 1.0, 0.1315], ["N", 0.1667, 0.1667, 0.1315], ["N", 0.3333, 0.5, 0.1315], ["N", 0.5, 0.8333, 0.1315], ["N", 0.5, 0.3333, 0.1315], ["N", 0.6667, 0.6667, 0.1315], ["N", 0.8333, 1.0, 0.1315], ["N", 0.6667, 0.1667, 0.1315], ["N", 0.8333, 0.5, 0.1315], ["N", 0.0, 0.8333, 0.1315], ["N", 1.0, 0.3333, 0.1315], ["Ga", 0.1667, 0.6667, 0.1757], ["Ga", 0.3333, 1.0, 0.1757], ["Ga", 0.1667, 0.1667, 0.1757], ["Ga", 0.3333, 0.5, 0.1757], ["Ga", 0.5, 0.8333, 0.1757], ["Ga", 0.5, 0.3333, 0.1757], ["Ga", 0.6667, 0.6667, 0.1757], ["Ga", 0.8333, 1.0, 0.1757], ["Ga", 0.6667, 0.1667, 0.1757], ["Ga", 0.8333, 0.5, 0.1757], ["Ga", 0.0, 0.8333, 0.1757], ["Ga", 1.0, 0.3333, 0.1757], ["N", 0.0, 0.5, 0.1901], ["N", 0.1667, 0.8333, 0.1901], ["N", 0.0, 0.0, 0.1901], ["N", 0.1667, 0.3333, 0.1901], ["N", 0.3333, 0.6667, 0.1901], ["N", 0.3333, 0.1667, 0.1901], ["N", 0.5, 0.5, 0.1901], ["N", 0.6667, 0.8333, 0.1901], ["N", 0.5, 0.0, 0.1901], ["N", 0.6667, 0.3333, 0.1901], ["N", 0.8333, 0.6667, 0.1901], ["N", 0.8333, 0.1667, 0.1901], ["Ga", 0.0, 0.5, 0.2342], ["Ga", 0.1667, 0.8333, 0.2342], ["Ga", 0.0, 0.0, 0.2342], ["Ga", 0.1667, 0.3333, 0.2342], ["Ga", 0.3333, 0.6667, 0.2342], ["Ga", 0.3333, 0.1667, 0.2342], ["Ga", 0.5, 0.5, 0.2342], ["Ga", 0.6667, 0.8333, 0.2342], ["Ga", 0.5, 0.0, 0.2342], ["Ga", 0.6667, 0.3333, 0.2342], ["Ga", 0.8333, 0.6667, 0.2342], ["Ga", 0.8333, 0.1667, 0.2342], ["N", 0.1667, 0.6667, 0.2486], ["N", 0.3333, 1.0, 0.2486], ["N", 0.1667, 0.1667, 0.2486], ["N", 0.3333, 0.5, 0.2486], ["N", 0.5, 0.8333, 0.2486], ["N", 0.5, 0.3333, 0.2486], ["N", 0.6667, 0.6667, 0.2486], ["N", 0.8333, 1.0, 0.2486], ["N", 0.6667, 0.1667, 0.2486], ["N", 0.8333, 0.5, 0.2486], ["N", 0.0, 0.8333, 0.2486], ["N", 1.0, 0.3333, 0.2486], ["H", 0.3333, 1.0, 0.2716], ["H", 0.1667, 0.1667, 0.2716], ["H", 0.3333, 0.5, 0.2716], ["H", 0.5, 0.8333, 0.2716], ["H", 0.6667, 0.6667, 0.2716], ["H", 0.6667, 0.1667, 0.2716], ["H", 0.8333, 0.5, 0.2716], ["H", 0.0, 0.8333, 0.2716], ["H", 1.0, 0.3333, 0.2716], ["O", 0.1726, 0.8255, 0.6734], ["Zr", 0.1954, 0.9894, 0.6975], ["O", 0.3092, 0.6458, 0.9576], ["O", 0.3239, 0.337, 0.9043], ["O", 0.5254, 0.3237, 0.7257], ["O", 0.3406, 0.5951, 0.7776], ["O", 0.9309, 0.0497, 0.788], ["O", 0.0136, 0.5088, 0.6722], ["O", 0.2801, 0.4771, 0.8461], ["O", 0.6879, 0.3311, 0.6775], ["O", 0.5759, 0.7466, 0.7231], ["O", 0.5273, 0.1604, 0.9046], ["O", 0.2722, 0.0606, 0.7817], ["Sc", 0.1737, 0.1624, 0.9343], ["O", 0.7358, 0.0481, 0.8981], ["Zr", 0.2479, 0.2835, 0.8602], ["O", 0.75, 0.2487, 0.7326], ["O", 0.6724, 0.8624, 0.6724], ["Sc", 0.1808, 0.6574, 0.6945], ["O", 0.4816, 0.4317, 0.8517], ["O", 0.172, 0.3398, 0.9574], ["Zr", 0.3223, 0.5042, 0.93], ["O", 0.156, 0.6497, 0.8496], ["O", 0.6669, 0.8408, 0.9582], ["Sc", 0.0156, 0.1514, 0.6973], ["Zr", 0.6573, 0.4553, 0.8188], ["Sc", 0.9218, 0.379, 0.7073], ["O", 0.6892, 0.6709, 0.842], ["O", 0.8124, 0.6781, 0.6766], ["O", 0.8883, 0.2915, 0.851], ["O", 0.5378, 0.4913, 0.7881], ["Sc", 0.5921, 0.9453, 0.8129], ["Sc", 0.5164, 0.3222, 0.8863], ["O", 0.6433, 0.806, 0.7903], ["Sc", 0.6891, 0.1853, 0.8749], ["O", 0.8528, 0.3579, 0.9059], ["O", 0.7493, 0.1268, 0.793], ["Zr", 0.0931, 0.0484, 0.7641], ["O", 0.9881, 0.6681, 0.909], ["Sc", 0.4177, 0.2976, 0.7661], ["O", 0.3223, 0.7811, 0.7265], ["Zr", 0.4912, 0.6149, 0.8562], ["O", 0.3731, 0.4432, 0.7376], ["Sc", 0.3631, 0.0263, 0.931], ["O", 0.0761, 0.4004, 0.7971], ["O", 0.437, 0.7535, 0.8381], ["Zr", 0.04, 0.7392, 0.8223], ["Sc", 0.8953, 0.0255, 0.8799], ["O", 0.3334, 0.1609, 0.9585], ["Zr", 0.184, 0.4105, 0.7548], ["O", 0.4993, 0.9992, 0.9591], ["Sc", 0.9818, 0.312, 0.9312], ["O", 0.5244, 0.4856, 0.6756], ["O", 0.8236, 0.6747, 0.9584], ["Sc", 0.2308, 0.5887, 0.8129], ["O", 0.6532, 0.3335, 0.8563], ["O", 0.097, 0.8683, 0.7373], ["O", 0.3177, 0.836, 0.9064], ["O", 0.8799, 0.5303, 0.7243], ["Sc", 0.7026, 0.5, 0.702], ["O", 0.9955, 0.4986, 0.9578], ["O", 0.9853, 0.8503, 0.7894], ["O", 0.3462, 0.1627, 0.6743], ["Zr", 0.9414, 0.212, 0.8156], ["Sc", 0.6691, 0.0117, 0.9399], ["O", 0.8764, 0.9824, 0.7283], ["Sc", 0.3953, 0.0889, 0.819], ["O", 0.8953, 0.5753, 0.8505], ["O", 0.051, 0.1592, 0.846], ["O", 0.1874, 0.3168, 0.676], ["O", 0.8365, 0.5852, 0.7961], ["Sc", 0.1605, 0.6724, 0.9327], ["O", 0.4942, 0.5332, 0.9579], ["Zr", 0.2919, 0.883, 0.7586], ["O", 0.3457, 0.6817, 0.6725], ["Sc", 0.0149, 0.8506, 0.9336], ["O", 0.5365, 0.2683, 0.7987], ["O", 0.2096, 0.2542, 0.7789], ["O", 0.1648, 0.8287, 0.9587], ["O", 0.5131, 0.0154, 0.6742], ["Zr", 0.5658, 0.1607, 0.7083], ["Sc", 0.9864, 0.4813, 0.8719], ["Zr", 0.8276, 0.8579, 0.8131], ["O", 0.8791, 0.1979, 0.6776], ["O", 0.6816, 0.5315, 0.9058], ["Sc", 0.9114, 0.671, 0.7541], ["O", 0.0233, 0.9922, 0.6749], ["Sc", 0.8388, 0.6843, 0.8763], ["O", 0.9505, 0.8466, 0.8482], ["Zr", 0.7827, 0.0926, 0.7484], ["O", 0.7335, 0.6549, 0.7386], ["O", 0.5217, 0.0252, 0.8487], ["Zr", 0.5332, 0.6367, 0.7596], ["Zr", 0.6668, 0.681, 0.9333], ["O", 0.3428, 0.1759, 0.8559], ["O", 0.778, 0.9798, 0.8399], ["O", 0.1473, 0.7121, 0.7882], ["Sc", 0.5019, 0.8428, 0.697], ["O", 0.3672, 0.0441, 0.7265], ["O", 0.1513, 0.4995, 0.9083], ["Zr", 0.3381, 0.8436, 0.8623], ["O", 0.8347, 0.1681, 0.9597], ["O", 0.5936, 0.9971, 0.7299], ["Sc", 0.7671, 0.8065, 0.7027], ["O", 0.1201, 0.5063, 0.7264], ["O", 0.6761, 0.3581, 0.9603], ["Sc", 0.3633, 0.338, 0.6971], ["O", 0.0179, 0.0035, 0.9595], ["O", 0.9888, 0.2479, 0.7372], ["O", 0.8359, 0.8319, 0.9063], ["O", 0.1805, 0.1483, 0.7233], ["O", 0.4346, 0.9472, 0.792], ["O", 0.1755, 0.0061, 0.9125], ["Sc", 0.8163, 0.4856, 0.9345], ["O", 0.2286, 0.906, 0.839], ["O", 0.0308, 0.184, 0.9067], ["O", 0.4959, 0.6443, 0.9017]]}, "structure_after_r2scan": {"lattice_angstrom": [[9.567, 5.524, 0.0], [-9.567, 5.524, 0.0], [0.0, 0.0, 44.356]], "sites_fractional": [["Ga", 0.0015, 0.4989, 0.6309], ["Ga", 0.1682, 0.8292, 0.6307], ["Ga", 0.0041, 0.9974, 0.6318], ["Ga", 0.1706, 0.333, 0.6337], ["Ga", 0.3377, 0.6668, 0.6308], ["Ga", 0.3373, 0.1661, 0.6314], ["Ga", 0.5066, 0.5007, 0.6337], ["Ga", 0.6695, 0.8371, 0.6314], ["Ga", 0.5036, 0.0022, 0.6322], ["Ga", 0.6709, 0.332, 0.6345], ["Ga", 0.8325, 0.668, 0.6347], ["Ga", 0.8403, 0.17, 0.6352], ["N", 0.1696, 0.6652, 0.6168], ["N", 0.3352, 0.9987, 0.6177], ["N", 0.1699, 0.1659, 0.618], ["N", 0.338, 0.4984, 0.6188], ["N", 0.5026, 0.8361, 0.6172], ["N", 0.5052, 0.3326, 0.6185], ["N", 0.668, 0.6684, 0.6182], ["N", 0.8397, 0.0039, 0.6186], ["N", 0.6735, 0.1683, 0.6191], ["N", 0.833, 0.5013, 0.6191], ["N", 0.0002, 0.8295, 0.6181], ["N", 0.005, 0.333, 0.6181], ["Ga", 0.167, 0.6664, 0.5734], ["Ga", 0.3339, 0.0, 0.5739], ["Ga", 0.167, 0.1669, 0.5742], ["Ga", 0.3339, 0.4991, 0.5746], ["Ga", 0.5005, 0.8341, 0.5737], ["Ga", 0.5013, 0.3336, 0.5745], ["Ga", 0.6668, 0.6666, 0.5744], ["Ga", 0.8345, 0.0015, 0.5745], ["Ga", 0.6684, 0.1675, 0.5748], ["Ga", 0.8326, 0.5004, 0.5748], ["Ga", 0.9992, 0.8323, 0.5742], ["Ga", 0.0006, 0.3326, 0.5744], ["N", 0.0, 0.5, 0.5596], ["N", 0.1667, 0.8333, 0.5596], ["N", 0.0, 0.0, 0.5596], ["N", 0.1667, 0.3333, 0.5596], ["N", 0.3333, 0.6667, 0.5596], ["N", 0.3333, 0.1667, 0.5596], ["N", 0.5, 0.5, 0.5596], ["N", 0.6667, 0.8333, 0.5596], ["N", 0.5, 0.0, 0.5596], ["N", 0.6667, 0.3333, 0.5596], ["N", 0.8333, 0.6667, 0.5596], ["N", 0.8333, 0.1667, 0.5596], ["Ga", 0.0, 0.5, 0.5154], ["Ga", 0.1667, 0.8333, 0.5154], ["Ga", 0.0, 0.0, 0.5154], ["Ga", 0.1667, 0.3333, 0.5154], ["Ga", 0.3333, 0.6667, 0.5154], ["Ga", 0.3333, 0.1667, 0.5154], ["Ga", 0.5, 0.5, 0.5154], ["Ga", 0.6667, 0.8333, 0.5154], ["Ga", 0.5, 0.0, 0.5154], ["Ga", 0.6667, 0.3333, 0.5154], ["Ga", 0.8333, 0.6667, 0.5154], ["Ga", 0.8333, 0.1667, 0.5154], ["N", 0.1667, 0.6667, 0.501], ["N", 0.3333, 1.0, 0.501], ["N", 0.1667, 0.1667, 0.501], ["N", 0.3333, 0.5, 0.501], ["N", 0.5, 0.8333, 0.501], ["N", 0.5, 0.3333, 0.501], ["N", 0.6667, 0.6667, 0.501], ["N", 0.8333, 1.0, 0.501], ["N", 0.6667, 0.1667, 0.501], ["N", 0.8333, 0.5, 0.501], ["N", 0.0, 0.8333, 0.501], ["N", 1.0, 0.3333, 0.501], ["Ga", 0.1667, 0.6667, 0.4569], ["Ga", 0.3333, 1.0, 0.4569], ["Ga", 0.1667, 0.1667, 0.4569], ["Ga", 0.3333, 0.5, 0.4569], ["Ga", 0.5, 0.8333, 0.4569], ["Ga", 0.5, 0.3333, 0.4569], ["Ga", 0.6667, 0.6667, 0.4569], ["Ga", 0.8333, 1.0, 0.4569], ["Ga", 0.6667, 0.1667, 0.4569], ["Ga", 0.8333, 0.5, 0.4569], ["Ga", 0.0, 0.8333, 0.4569], ["Ga", 1.0, 0.3333, 0.4569], ["N", 0.0, 0.5, 0.4425], ["N", 0.1667, 0.8333, 0.4425], ["N", 0.0, 0.0, 0.4425], ["N", 0.1667, 0.3333, 0.4425], ["N", 0.3333, 0.6667, 0.4425], ["N", 0.3333, 0.1667, 0.4425], ["N", 0.5, 0.5, 0.4425], ["N", 0.6667, 0.8333, 0.4425], ["N", 0.5, 0.0, 0.4425], ["N", 0.6667, 0.3333, 0.4425], ["N", 0.8333, 0.6667, 0.4425], ["N", 0.8333, 0.1667, 0.4425], ["Ga", 0.0, 0.5, 0.3983], ["Ga", 0.1667, 0.8333, 0.3983], ["Ga", 0.0, 0.0, 0.3983], ["Ga", 0.1667, 0.3333, 0.3983], ["Ga", 0.3333, 0.6667, 0.3983], ["Ga", 0.3333, 0.1667, 0.3983], ["Ga", 0.5, 0.5, 0.3983], ["Ga", 0.6667, 0.8333, 0.3983], ["Ga", 0.5, 0.0, 0.3983], ["Ga", 0.6667, 0.3333, 0.3983], ["Ga", 0.8333, 0.6667, 0.3983], ["Ga", 0.8333, 0.1667, 0.3983], ["N", 0.1667, 0.6667, 0.3839], ["N", 0.3333, 1.0, 0.3839], ["N", 0.1667, 0.1667, 0.3839], ["N", 0.3333, 0.5, 0.3839], ["N", 0.5, 0.8333, 0.3839], ["N", 0.5, 0.3333, 0.3839], ["N", 0.6667, 0.6667, 0.3839], ["N", 0.8333, 1.0, 0.3839], ["N", 0.6667, 0.1667, 0.3839], ["N", 0.8333, 0.5, 0.3839], ["N", 0.0, 0.8333, 0.3839], ["N", 1.0, 0.3333, 0.3839], ["H", 0.3333, 1.0, 0.3609], ["H", 0.1667, 0.1667, 0.3609], ["H", 0.3333, 0.5, 0.3609], ["H", 0.5, 0.8333, 0.3609], ["H", 0.6667, 0.6667, 0.3609], ["H", 0.6667, 0.1667, 0.3609], ["H", 0.8333, 0.5, 0.3609], ["H", 0.0, 0.8333, 0.3609], ["H", 1.0, 0.3333, 0.3609], ["Ga", 0.9956, 0.4997, 0.9996], ["Ga", 0.1637, 0.8334, 0.0003], ["Ga", 0.9974, 0.0001, 0.0003], ["Ga", 0.1639, 0.3336, 0.0003], ["Ga", 0.3287, 0.6658, 0.9992], ["Ga", 0.3319, 0.1671, 0.9994], ["Ga", 0.4954, 0.4999, 0.9997], ["Ga", 0.6634, 0.8339, 0.0005], ["Ga", 0.4949, 0.9998, 0.0004], ["Ga", 0.6622, 0.3329, 0.9998], ["Ga", 0.8293, 0.6659, 0.0007], ["Ga", 0.8301, 0.1675, 0.0012], ["N", 0.1634, 0.6661, 0.0141], ["N", 0.3294, 0.9997, 0.0146], ["N", 0.1647, 0.1679, 0.0143], ["N", 0.3298, 0.5003, 0.0142], ["N", 0.4955, 0.8316, 0.014], ["N", 0.4959, 0.3349, 0.0142], ["N", 0.6626, 0.6665, 0.0142], ["N", 0.8304, 0.9997, 0.0146], ["N", 0.6627, 0.1662, 0.0148], ["N", 0.8313, 0.5011, 0.0147], ["N", 0.9965, 0.8324, 0.0145], ["N", 0.998, 0.3343, 0.0142], ["Ga", 0.1663, 0.6665, 0.0582], ["Ga", 0.3329, 0.0002, 0.0585], ["Ga", 0.1669, 0.167, 0.0583], ["Ga", 0.3331, 0.5002, 0.0584], ["Ga", 0.4991, 0.833, 0.0583], ["Ga", 0.4995, 0.3336, 0.0582], ["Ga", 0.6661, 0.6665, 0.0585], ["Ga", 0.8332, 0.9999, 0.0586], ["Ga", 0.666, 0.1668, 0.0586], ["Ga", 0.8333, 0.5002, 0.0585], ["Ga", 0.9997, 0.8331, 0.0585], ["Ga", 0.0001, 0.3339, 0.0585], ["N", 0.0, 0.5, 0.073], ["N", 0.1667, 0.8333, 0.073], ["N", 0.0, 0.0, 0.073], ["N", 0.1667, 0.3333, 0.073], ["N", 0.3333, 0.6667, 0.073], ["N", 0.3333, 0.1667, 0.073], ["N", 0.5, 0.5, 0.073], ["N", 0.6667, 0.8333, 0.073], ["N", 0.5, 0.0, 0.073], ["N", 0.6667, 0.3333, 0.073], ["N", 0.8333, 0.6667, 0.073], ["N", 0.8333, 0.1667, 0.073], ["Ga", 0.0, 0.5, 0.1171], ["Ga", 0.1667, 0.8333, 0.1171], ["Ga", 0.0, 0.0, 0.1171], ["Ga", 0.1667, 0.3333, 0.1171], ["Ga", 0.3333, 0.6667, 0.1171], ["Ga", 0.3333, 0.1667, 0.1171], ["Ga", 0.5, 0.5, 0.1171], ["Ga", 0.6667, 0.8333, 0.1171], ["Ga", 0.5, 0.0, 0.1171], ["Ga", 0.6667, 0.3333, 0.1171], ["Ga", 0.8333, 0.6667, 0.1171], ["Ga", 0.8333, 0.1667, 0.1171], ["N", 0.1667, 0.6667, 0.1315], ["N", 0.3333, 1.0, 0.1315], ["N", 0.1667, 0.1667, 0.1315], ["N", 0.3333, 0.5, 0.1315], ["N", 0.5, 0.8333, 0.1315], ["N", 0.5, 0.3333, 0.1315], ["N", 0.6667, 0.6667, 0.1315], ["N", 0.8333, 1.0, 0.1315], ["N", 0.6667, 0.1667, 0.1315], ["N", 0.8333, 0.5, 0.1315], ["N", 0.0, 0.8333, 0.1315], ["N", 1.0, 0.3333, 0.1315], ["Ga", 0.1667, 0.6667, 0.1757], ["Ga", 0.3333, 1.0, 0.1757], ["Ga", 0.1667, 0.1667, 0.1757], ["Ga", 0.3333, 0.5, 0.1757], ["Ga", 0.5, 0.8333, 0.1757], ["Ga", 0.5, 0.3333, 0.1757], ["Ga", 0.6667, 0.6667, 0.1757], ["Ga", 0.8333, 1.0, 0.1757], ["Ga", 0.6667, 0.1667, 0.1757], ["Ga", 0.8333, 0.5, 0.1757], ["Ga", 0.0, 0.8333, 0.1757], ["Ga", 1.0, 0.3333, 0.1757], ["N", 0.0, 0.5, 0.1901], ["N", 0.1667, 0.8333, 0.1901], ["N", 0.0, 0.0, 0.1901], ["N", 0.1667, 0.3333, 0.1901], ["N", 0.3333, 0.6667, 0.1901], ["N", 0.3333, 0.1667, 0.1901], ["N", 0.5, 0.5, 0.1901], ["N", 0.6667, 0.8333, 0.1901], ["N", 0.5, 0.0, 0.1901], ["N", 0.6667, 0.3333, 0.1901], ["N", 0.8333, 0.6667, 0.1901], ["N", 0.8333, 0.1667, 0.1901], ["Ga", 0.0, 0.5, 0.2342], ["Ga", 0.1667, 0.8333, 0.2342], ["Ga", 0.0, 0.0, 0.2342], ["Ga", 0.1667, 0.3333, 0.2342], ["Ga", 0.3333, 0.6667, 0.2342], ["Ga", 0.3333, 0.1667, 0.2342], ["Ga", 0.5, 0.5, 0.2342], ["Ga", 0.6667, 0.8333, 0.2342], ["Ga", 0.5, 0.0, 0.2342], ["Ga", 0.6667, 0.3333, 0.2342], ["Ga", 0.8333, 0.6667, 0.2342], ["Ga", 0.8333, 0.1667, 0.2342], ["N", 0.1667, 0.6667, 0.2486], ["N", 0.3333, 1.0, 0.2486], ["N", 0.1667, 0.1667, 0.2486], ["N", 0.3333, 0.5, 0.2486], ["N", 0.5, 0.8333, 0.2486], ["N", 0.5, 0.3333, 0.2486], ["N", 0.6667, 0.6667, 0.2486], ["N", 0.8333, 1.0, 0.2486], ["N", 0.6667, 0.1667, 0.2486], ["N", 0.8333, 0.5, 0.2486], ["N", 0.0, 0.8333, 0.2486], ["N", 1.0, 0.3333, 0.2486], ["H", 0.3333, 1.0, 0.2716], ["H", 0.1667, 0.1667, 0.2716], ["H", 0.3333, 0.5, 0.2716], ["H", 0.5, 0.8333, 0.2716], ["H", 0.6667, 0.6667, 0.2716], ["H", 0.6667, 0.1667, 0.2716], ["H", 0.8333, 0.5, 0.2716], ["H", 0.0, 0.8333, 0.2716], ["H", 1.0, 0.3333, 0.2716], ["O", 0.1678, 0.8228, 0.6728], ["Zr", 0.1884, 0.9845, 0.6973], ["O", 0.3016, 0.6423, 0.9573], ["O", 0.3147, 0.3319, 0.9046], ["O", 0.5175, 0.3175, 0.7251], ["O", 0.3317, 0.5907, 0.7771], ["O", 0.9219, 0.0454, 0.7876], ["O", 0.012, 0.5047, 0.6715], ["O", 0.2719, 0.4721, 0.8452], ["O", 0.6822, 0.3268, 0.677], ["O", 0.5699, 0.7404, 0.7228], ["O", 0.5144, 0.1534, 0.9041], ["O", 0.2646, 0.0564, 0.7807], ["Sc", 0.1647, 0.1574, 0.9344], ["O", 0.7262, 0.0428, 0.8977], ["Zr", 0.2371, 0.279, 0.8603], ["O", 0.7458, 0.2442, 0.7314], ["O", 0.668, 0.8573, 0.6722], ["Sc", 0.1756, 0.6545, 0.6942], ["O", 0.4717, 0.4273, 0.8516], ["O", 0.1639, 0.3349, 0.9572], ["Zr", 0.3154, 0.5, 0.9299], ["O", 0.1439, 0.6432, 0.8487], ["O", 0.6609, 0.8382, 0.9578], ["Sc", 0.01, 0.1473, 0.6967], ["Zr", 0.6464, 0.4498, 0.8187], ["Sc", 0.9184, 0.3755, 0.7067], ["O", 0.6791, 0.6658, 0.8414], ["O", 0.8052, 0.6723, 0.676], ["O", 0.8758, 0.2872, 0.8507], ["O", 0.5292, 0.4854, 0.7876], ["Sc", 0.5818, 0.9401, 0.8125], ["Sc", 0.5055, 0.3177, 0.8864], ["O", 0.6349, 0.8016, 0.7898], ["Sc", 0.6765, 0.1796, 0.8747], ["O", 0.8438, 0.353, 0.9058], ["O", 0.7396, 0.1215, 0.7926], ["Zr", 0.0827, 0.0424, 0.7635], ["O", 0.9792, 0.662, 0.9085], ["Sc", 0.408, 0.2908, 0.7654], ["O", 0.3162, 0.7784, 0.7262], ["Zr", 0.4823, 0.6114, 0.8557], ["O", 0.3652, 0.4378, 0.7372], ["Sc", 0.3528, 0.0191, 0.931], ["O", 0.0659, 0.3935, 0.7966], ["O", 0.4253, 0.7479, 0.8374], ["Zr", 0.0279, 0.7315, 0.8215], ["Sc", 0.8857, 0.0207, 0.8797], ["O", 0.3247, 0.1561, 0.9582], ["Zr", 0.1756, 0.4052, 0.7547], ["O", 0.4911, 0.9941, 0.9588], ["Sc", 0.9742, 0.3085, 0.931], ["O", 0.5174, 0.4791, 0.675], ["O", 0.8171, 0.6707, 0.958], ["Sc", 0.2202, 0.5815, 0.8123], ["O", 0.6403, 0.3267, 0.8562], ["O", 0.0881, 0.8626, 0.7366], ["O", 0.3051, 0.8308, 0.9058], ["O", 0.8765, 0.5279, 0.723], ["Sc", 0.695, 0.4946, 0.7019], ["O", 0.988, 0.4953, 0.9575], ["O", 0.9737, 0.8438, 0.7887], ["O", 0.3393, 0.157, 0.6737], ["Zr", 0.929, 0.2061, 0.8157], ["Sc", 0.6615, 0.0085, 0.9395], ["O", 0.8726, 0.9786, 0.7281], ["Sc", 0.3858, 0.0845, 0.8185], ["O", 0.8829, 0.5676, 0.8501], ["O", 0.0413, 0.1553, 0.8457], ["O", 0.1826, 0.311, 0.6752], ["O", 0.8263, 0.5775, 0.7957], ["Sc", 0.153, 0.668, 0.9322], ["O", 0.4874, 0.5291, 0.9577], ["Zr", 0.2824, 0.8782, 0.7582], ["O", 0.341, 0.6811, 0.6719], ["Sc", 0.0056, 0.8455, 0.9332], ["O", 0.5275, 0.263, 0.7983], ["O", 0.201, 0.2477, 0.7779], ["O", 0.1581, 0.8259, 0.9582], ["O", 0.51, 0.0122, 0.6738], ["Zr", 0.5601, 0.1556, 0.708], ["Sc", 0.9762, 0.4768, 0.8718], ["Zr", 0.8183, 0.8541, 0.8128], ["O", 0.8758, 0.1942, 0.6766], ["O", 0.6738, 0.5269, 0.9057], ["Sc", 0.904, 0.6634, 0.7539], ["O", 0.0181, 0.9887, 0.6742], ["Sc", 0.8288, 0.6785, 0.8758], ["O", 0.9401, 0.8396, 0.8475], ["Zr", 0.7771, 0.0886, 0.7482], ["O", 0.7257, 0.6467, 0.7378], ["O", 0.5102, 0.0195, 0.8481], ["Zr", 0.5241, 0.6302, 0.7592], ["Zr", 0.6585, 0.6769, 0.933], ["O", 0.3313, 0.1716, 0.8551], ["O", 0.7704, 0.9776, 0.8393], ["O", 0.1344, 0.705, 0.7871], ["Sc", 0.4974, 0.8388, 0.6969], ["O", 0.3599, 0.0369, 0.7256], ["O", 0.1442, 0.4953, 0.9081], ["Zr", 0.3252, 0.8373, 0.8615], ["O", 0.8277, 0.1643, 0.9594], ["O", 0.5891, 0.9932, 0.7295], ["Sc", 0.7616, 0.8007, 0.7027], ["O", 0.1168, 0.5009, 0.7254], ["O", 0.6678, 0.3512, 0.9598], ["Sc", 0.3564, 0.3327, 0.6969], ["O", 0.009, 0.9983, 0.9592], ["O", 0.9828, 0.2433, 0.7361], ["O", 0.8274, 0.827, 0.9058], ["O", 0.1746, 0.1433, 0.7228], ["O", 0.4259, 0.9427, 0.7914], ["O", 0.1653, 0.0016, 0.912], ["Sc", 0.808, 0.4812, 0.9343], ["O", 0.218, 0.899, 0.8374], ["O", 0.0226, 0.1805, 0.9062], ["O", 0.4881, 0.6394, 0.9017]]}, "definitions": "The barrier for holes is the channel's valence edge less the insulator's, and that for electrons is the insulator's conduction edge less the channel's. By our own rule, the glass's valence edge passes over one filled level for every 20 anions, which in oxides usually puts it 0.2 to 0.7 eV under the highest, and with nitrogen can put it further. Its conduction edge passes over up to as many empty levels that are spread over fewer than ten atoms.", "run_times": ["r²SCAN and HSE06 on the channel's crystal (4 atoms): 11 s on 16 vCPUs (Intel Xeon).", "melt, quench and vibrations of the glass with PET-MAD, 6 runs (108 atoms): 1,836 to 2,384 s each on 4 vCPUs (AMD EPYC).", "r²SCAN relaxation of the glass in the DFT code, 6 runs (108 atoms): 117 to 609 s each on 16 vCPUs (AMD EPYC, Intel Xeon).", "levels of the glass in the DFT code, once with HSE06 and twice with dielectric-dependent PBE0, 6 runs (108 atoms): 247 to 283 s each on 16 vCPUs (AMD EPYC).", "melt and quench of the insulator on the channel with PET-MAD, 10 runs (285 atoms): 759 to 3,774 s each on 16 vCPUs (AMD EPYC, Intel Xeon).", "r²SCAN relaxation of the stack in the DFT code, 10 runs (375 atoms): 328 to 643 s each on 16 vCPUs (AMD EPYC, Intel Xeon)."]}